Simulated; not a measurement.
{"reaction": "Te(SiMe3)2 + H2O → Te(SiMe3)(OH) + SiHMe3", "what": "Exchange of SiMe3 in bis(trimethylsilyl)tellurium with H2O, in the gas", "ligands": {"SiMe3": "trimethylsilyl", "OH": "hydroxo"}, "about": "Each species is calculated as one uncharged molecule in vacuum, in its lowest form found, whatever its form in a real solid, liquid or vapour. Molecules are chosen to fill series, and some have never been made.", "series": ["Exchange of X in TeX2 with H2O, in the gas", "Exchange of SiMe3 in Te(SiMe3)2 with a co-reactant, in the gas"], "method": {"program": "The DFT code, in Gaussian basis sets, with all electrons and scalar relativity (X2C).", "structures": "Shapes, conformers and spins were searched with the learned potential OrbMol-v2. The lowest few of each spin were then relaxed in PBE0-D3(BJ), which also gave the harmonic vibrations. That used x2c-TZVPPall on C and H, and the energies' basis on other atoms.", "energies": "Single points on those structures, each with a search for lower electronic states, in x2c-TZVPPall (quadruple zeta from K on) with added diffuse functions, and with no counterpoise correction. Open shells are unrestricted, and so is a singlet where that lowers it. Each species has the spin that is lowest in ωB97M-V, which is the main method. ωB97M(2) is a double hybrid.", "CCSD(T)": "On restricted Hartree–Fock orbitals, in x2c-TZVPPall, plus MP2's change on going to x2c-QZVPPall with added diffuse functions. Hf to Hg instead have cc-pwCVTZ-PP and cc-pwCVQZ-PP, with core potentials. The valence is correlated, with any shells just under it, and the rest is frozen. It isn't extrapolated to a complete basis.", "thermal_terms": "An ideal gas at 1 bar, of rigid rotors with PBE0-D3(BJ)'s unscaled harmonic vibrations. The entropy of modes under about 100 cm⁻¹ is damped by Grimme's formula. Only one conformer counts, so entropies and free energies of floppy molecules are rough. All the methods share these terms, and the spin–orbit shift.", "charges_and_bond_orders": "Intrinsic charges and spin populations come from the DFT code's own form of intrinsic atomic orbitals, and bond orders are Wiberg–Mayer indices in similar orbitals.", "spin_orbit_coupling": "Its shift is that of self-consistent two-component PBE0, in a triple-zeta basis with spin–orbit core potentials on heavy atoms. A light degenerate radical has its first-order lowering instead, and a free F, Cl or Br atom has its hydride's shift plus that lowering (an atom's from the DFT code's built-in PBE atom)."}, "check_against_measurements": "This reaction counts as unchecked, as the check had too few cases like it. On 30 measured exchange enthalpies (nearly all the mean, per ligand, of replacing all of a centre's halides, methyls or hydrides with HF or water), ωB97M-V is off by a mean of 5 kJ/mol (11%), and passes the marks that were set beforehand.", "check_of_the_search": "Of 139 random reactions that were searched again, with 2.5 times the effort and other random starts, 0 of 263 species and 2 of 32 saddles came out over 4 kJ/mol lower. The largest fall in a barrier was 41 kJ/mol (13%). The reaction enthalpies moved by a mean of 0.1 kJ/mol (0.04%). That leaves out 1 whose repeat hadn't ended.", "products_less_reactants": {"enthalpy_at_298_K_kJ_per_mol": {"ωB97M-V": 138.4, "PBE0-D3(BJ)": 149.8, "r²SCAN-D4": 136.5, "ωB97M(2)": 140.8, "CCSD(T)": 145.8}, "agreement": "The 5 values agree on its sign. They span 13 kJ/mol, or 10% of ωB97M-V's.", "its_parts_kJ_per_mol": {"ωB97M-V electronic energy": 148.3, "spin–orbit shift": -1.6, "PBE0-D3(BJ) zero-point energy": -4.1, "heating to 298 K": -4.2}, "PBE0-D3(BJ)_entropy_at_298_K_J_per_mol_K": 37, "ωB97M-V_Gibbs_energy_at_1_bar_kJ_per_mol": {"298 K": 127, "500 K": 119, "700 K": 111}, "D3(BJ)_dispersion's_part_of_PBE0's_value_kJ_per_mol": 17.2}, "barrier": {"path": "One step, in the reactant's spin, in which one molecule of the co-reactant binds to the centre, and passes a hydrogen to the leaving ligand's donor atom. No other mechanism was searched, and one may be faster. Any complex of the two reactants isn't calculated here. Where a Lewis acid meets a base such as NH3 or H2O, the barrier from their complex can be higher by 100 kJ/mol or more.", "search": "It's the lowest found in 24 tries with the learned potential OrbMol-v2, refined in PBE0-D3(BJ). It was followed downhill to both sides in PBE0-D3(BJ) too.", "check_against_measurements": "This kind of step is unchecked, as the check had no such case. A check on 9 measured activation energies (of β-hydride elimination from alkyls of B, Al and Ga, and of the decay of SiH4, Si2H6 and GeH4) missed its marks, as only 5 gave a saddle in PBE0. With ωB97M-V added for such saddles, 9 of the same cases give one, and ωB97M-V is off by a mean of 10 kJ/mol (6.3%), and most on Si2H6, whose saddle lies under its products. Its changes between like molecules are 83% off, and too few are clear for a verdict.", "from_the_separate_reactants_to_the_saddle_without_tunnelling": {"enthalpy_at_298_K_kJ_per_mol": {"ωB97M-V": 311.4, "PBE0-D3(BJ)": 294.6, "r²SCAN-D4": 278.9, "ωB97M(2)": 313.9, "CCSD(T)": 313.2}, "agreement": "The 5 values agree on its sign. They span 35 kJ/mol, or 11% of ωB97M-V's.", "its_parts_kJ_per_mol": {"ωB97M-V electronic energy": 328.8, "spin–orbit shift": -2.7, "PBE0-D3(BJ) zero-point energy": -11.5, "heating to 298 K": -3.1}, "PBE0-D3(BJ)_entropy_at_298_K_J_per_mol_K": -131, "ωB97M-V_Gibbs_energy_at_1_bar_kJ_per_mol": {"298 K": 351, "500 K": 379, "700 K": 408}, "D3(BJ)_dispersion's_part_of_PBE0's_value_kJ_per_mol": 0.4}, "saddle_in_PBE0-D3(BJ)": {"imaginary_wavenumber_cm⁻¹": 1611, "breaking": [{"bond": "O–H", "length_Å": 1.231, "order": 0.38}, {"bond": "Te–Si", "length_Å": 3.089, "order": 0.35}], "forming": [{"bond": "Si–H", "length_Å": 1.841, "order": 0.42}, {"bond": "Te–O", "length_Å": 2.203, "order": 0.46}], "moving_hydrogen's_intrinsic_charge_e": 0.16, "centre's_intrinsic_charge_e": 0.14, "atoms_Å": "Te 0.000 0.000 0.000; C 1.083 -3.277 -0.741; Si 1.145 -1.966 -2.089; C -0.325 -2.192 -3.238; C 2.734 -2.253 -3.073; H 1.924 -3.179 -0.053; H 1.130 -4.272 -1.194; H 0.162 -3.220 -0.157; H -0.303 -1.464 -4.052; H -0.320 -3.193 -3.679; H -1.265 -2.061 -2.698; H 2.744 -3.265 -3.489; H 3.617 -2.142 -2.439; H 2.821 -1.545 -3.899; C -1.473 3.135 -1.086; Si -0.682 2.403 0.441; C -1.932 2.248 1.830; C 0.757 3.467 0.996; H -1.798 4.161 -0.893; H -2.342 2.550 -1.393; H -0.763 3.147 -1.914; H -2.321 3.237 2.091; H -1.483 1.819 2.728; H -2.778 1.623 1.538; H 1.280 3.018 1.842; H 1.473 3.612 0.184; H 0.397 4.454 1.303; O 1.302 1.015 -1.459; H 1.405 -0.171 -1.776; H 2.118 1.286 -1.015"}}, "rates": {"method": "Transition-state theory for this one path, with no tunnelling or recrossing, for a free precursor molecule in 100 Pa of the co-reactant. It's capped where the step or its reverse would outrun the collisions of hard spheres 5 Å across. Where the two bind by over about 90 kJ/mol, most of the precursor can be held as their complex, and reacts more slowly than this. It's the forward rate alone, in the high-pressure limit, so a small molecule at a reactor's pressure can be far slower, and a surface far faster. The rates aren't checked against measurements, and an error of 10 kJ/mol changes one 8-fold at 300 °C. The methods share their entropies, whose error can be tenfold too, and isn't in the spread.", "200 °C": {"log10_of_the_rate_per_s": {"ωB97M-V": -31.4, "PBE0-D3(BJ)": -29.6, "r²SCAN-D4": -27.8, "ωB97M(2)": -31.7, "CCSD(T)": -31.6}, "spread_across_methods_in_powers_of_ten": 3.9, "in_ωB97M-V": {"set_by": "the saddle", "ΔH_kJ_per_mol": 312, "log10_of_the_prefactor_of_exp(−ΔH/RT)_per_s": 3.0}}, "300 °C": {"log10_of_the_rate_per_s": {"ωB97M-V": -25.4, "PBE0-D3(BJ)": -23.9, "r²SCAN-D4": -22.5, "ωB97M(2)": -25.6, "CCSD(T)": -25.6}, "spread_across_methods_in_powers_of_ten": 3.2, "in_ωB97M-V": {"set_by": "the saddle", "ΔH_kJ_per_mol": 313, "log10_of_the_prefactor_of_exp(−ΔH/RT)_per_s": 3.1}}, "400 °C": {"log10_of_the_rate_per_s": {"ωB97M-V": -21.2, "PBE0-D3(BJ)": -19.9, "r²SCAN-D4": -18.7, "ωB97M(2)": -21.4, "CCSD(T)": -21.3}, "spread_across_methods_in_powers_of_ten": 2.7, "in_ωB97M-V": {"set_by": "the saddle", "ΔH_kJ_per_mol": 315, "log10_of_the_prefactor_of_exp(−ΔH/RT)_per_s": 3.2}}}, "species": [{"species": "Te(SiMe3)2", "name": "bis(trimethylsilyl)tellurium", "formula": "C6H18Si2Te", "spin": "singlet", "starts_relaxed": {"by the learned potential": 32, "by DFT, until clearly higher": 1}, "in_PBE0-D3(BJ)": {"bonds_to_the_centre": [{"ligand": "SiMe3", "count": 2, "distances_Å": {"Te–Si": 2.511}, "bond_order": 0.95, "relaxed_force_constant_N_per_m": 154, "ligand's_intrinsic_charge_e": 0.15}], "angles_degrees": {"Si–Te–Si": [99]}, "centre's_charge_e": {"intrinsic": -0.29, "Bader": -1.01}, "dipole_moment_D": 1.97, "highest_filled_level_eV": -5.91, "orbital_gap_eV": 5.57, "zero_point_energy_kJ_per_mol": 587.3, "entropy_at_298_K_J_per_mol_K": 545, "strongest_harmonic_infrared_bands_[cm⁻¹,km/mol]": [[327, 62], [841, 322], [860, 217], [874, 148], [1269, 134]], "atoms_Å": "Te 0.000 0.000 0.000; C -1.888 -3.084 0.132; Si -1.114 -1.944 -1.134; C -2.408 -1.374 -2.361; C 0.265 -2.836 -2.031; H -1.135 -3.439 0.838; H -2.333 -3.952 -0.363; H -2.668 -2.579 0.702; H -1.980 -0.682 -3.087; H -2.806 -2.237 -2.901; H -3.244 -0.876 -1.867; H -0.127 -3.729 -2.526; H 1.048 -3.149 -1.338; H 0.719 -2.195 -2.789; C -2.631 2.255 -1.040; Si -2.047 1.365 0.500; C -3.427 0.303 1.189; C -1.500 2.612 1.784; H -3.496 2.882 -0.808; H -2.918 1.552 -1.823; H -1.839 2.893 -1.436; H -4.267 0.939 1.482; H -3.092 -0.249 2.069; H -3.793 -0.415 0.454; H -1.172 2.115 2.698; H -0.673 3.221 1.413; H -2.328 3.281 2.034"}}, {"species": "H2O", "name": "water", "formula": "H2O", "smiles": "O", "spin": "singlet"}, {"species": "Te(SiMe3)(OH)", "name": "hydroxo(trimethylsilyl)tellurium", "formula": "C3H10OSiTe", "spin": "singlet", "starts_relaxed": {"by the learned potential": 32, "by DFT, until clearly higher": 1}, "in_PBE0-D3(BJ)": {"bonds_to_the_centre": [{"ligand": "SiMe3", "count": 1, "distances_Å": {"Te–Si": 2.522}, "bond_order": 0.93, "relaxed_force_constant_N_per_m": 149, "ligand's_intrinsic_charge_e": 0.16}, {"ligand": "OH", "count": 1, "distances_Å": {"Te–O": 1.988}, "bond_order": 0.81, "relaxed_force_constant_N_per_m": 294, "ligand's_intrinsic_charge_e": -0.43}], "angles_degrees": {"O–Te–Si": [94]}, "centre's_charge_e": {"intrinsic": 0.27, "Bader": 0.03}, "dipole_moment_D": 2.43, "highest_filled_level_eV": -6.04, "orbital_gap_eV": 4.38, "zero_point_energy_kJ_per_mol": 328.3, "entropy_at_298_K_J_per_mol_K": 439, "strongest_harmonic_infrared_bands_[cm⁻¹,km/mol]": [[293, 70], [592, 58], [861, 339], [1269, 77], [3886, 91]], "atoms_Å": "Te 0.000 0.000 0.000; C -2.005 -0.180 -2.980; Si -0.903 1.052 -2.107; C -1.865 2.564 -1.564; C 0.552 1.498 -3.189; H -2.867 -0.443 -2.365; H -1.453 -1.094 -3.206; H -2.368 0.234 -3.925; H -2.697 2.297 -0.911; H -1.227 3.275 -1.038; H -2.278 3.069 -2.442; H 1.162 2.272 -2.723; H 1.182 0.621 -3.348; H 0.213 1.859 -4.164; O 0.990 -1.419 -0.980; H 0.431 -2.199 -0.990"}}, {"species": "SiHMe3", "name": "trimethylsilane", "formula": "C3H10Si", "smiles": "C[SiH](C)C", "spin": "singlet"}], "run_times": ["search over shapes, conformers and spins, with the learned potential OrbMol-v2, 4 runs (3 to 27 atoms): 13 to 163 s each on 4 vCPUs (AMD EPYC).", "PBE0-D3(BJ) relaxations and vibrations, in the DFT code (27 atoms): 184 s on 16 vCPUs (AMD EPYC).", "single points in four functionals, with PBE0's charges and bond orders, in the DFT code, 2 runs (27 to 30 atoms): 138 to 326 s each on 16 vCPUs (AMD EPYC).", "PBE0-D3(BJ) relaxations and vibrations, in the DFT code, 2 runs (3 to 14 atoms): 7 to 22 s each on 4 vCPUs (AMD EPYC).", "single points in four functionals, with PBE0's charges and bond orders, in the DFT code, 2 runs (3 to 14 atoms): 13 to 44 s each on 4 vCPUs (AMD EPYC).", "PBE0-D3(BJ) relaxations and vibrations, in the DFT code (16 atoms): 130 s on 8 vCPUs (AMD EPYC).", "single points in four functionals, with PBE0's charges and bond orders, in the DFT code (16 atoms): 218 s on 8 vCPUs (AMD EPYC).", "PBE0 single points without and with spin–orbit coupling, in the DFT code, 2 runs (27 to 30 atoms): 40 to 62 s each on 8 vCPUs (AMD EPYC).", "CCSD(T) in a triple-zeta basis, and MP2 in a quadruple-zeta one, in the DFT code (27 atoms): 31 s on one H200.", "PBE0 single points without and with spin–orbit coupling, in the DFT code, 3 runs (3 to 16 atoms): 3 to 22 s each on 4 vCPUs (AMD EPYC).", "CCSD(T) in a triple-zeta basis, and MP2 in a quadruple-zeta one, in the DFT code (3 atoms): 3 s on 4 vCPUs (AMD EPYC).", "CCSD(T) in a triple-zeta basis, and MP2 in a quadruple-zeta one, in the DFT code, 2 runs (14 to 16 atoms): 29 to 152 s each on 16 vCPUs (AMD EPYC, Intel Xeon).", "search for the saddle point, with the learned potential OrbMol-v2 (30 atoms): 556 s on 4 vCPUs (AMD EPYC).", "PBE0-D3(BJ) saddle search and vibrations, in the DFT code (30 atoms): 973 s on 16 vCPUs (AMD EPYC).", "CCSD(T) in a triple-zeta basis, and MP2 in a quadruple-zeta one, in the DFT code (30 atoms): 57 s on one H100."]}